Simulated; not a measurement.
{"formula": "Ni3InGa2", "space_group": "P6/mmm", "property": "plasma frequency and Fermi velocity", "method": {"name": "r²SCAN", "program": "The DFT code and BoltzTraP2 26.3.1", "known_error": "In our tests on 28 metals, its plasma frequencies missed the measured ones by 13% in the median and were mostly too high, most of all in the magnets Fe and FeSn, at 1.7 and 2.6 times the measured."}, "notes": ["BoltzTraP2 interpolated the bands from 481 irreducible k-points. The sums over the Fermi surface are at 300 K, without spin–orbit coupling. The plasma frequency is Drude's, unscreened. All electrons are taken to have one mean free path λ, which isn't calculated. Correlations that make electrons heavier are left out."], "structure": {"cell": {"a": 5.115, "c": 3.911}, "sites": [["Ni", "3f", 0.5, 0, 0], ["In", "1a", 0, 0, 0], ["Ga", "2d", "1/3", "2/3", 0.5]], "relaxed_in": "r²SCAN", "starting_structure": "a calculated one, made by putting other elements into a structure from the Materials Project or the Crystallography Open Database and relaxing it with the learned potential PET-OMat"}, "values": {"plasma_frequency_eV": 5.43, "rms_fermi_velocity_1e5_m_per_s": 6.11, "resistivity_times_mean_free_path_1e-16_ohm_m2": 11.6, "lowest_plasma_frequency_eV": 3.24, "highest_plasma_frequency_eV": 8.21, "resistivity_times_mean_free_path_along_best_axis_1e-16_ohm_m2": 5.75, "resistivity_times_mean_free_path_along_worst_axis_1e-16_ohm_m2": 23.7}, "ground_state": {"method": "r²SCAN", "program": "dft", "energy_above_hull_meV_per_atom": 0, "magnetic_order": "none"}, "notes_on_the_results": {"notes": ["The plasma frequency is 3.24 eV in the ab plane and 8.21 along c, with a root mean square of 5.43. On their own k-mesh, these sums have 0.45 states per eV and atom at the Fermi level.", "The resistivity times λ is 23.7 × 10⁻¹⁶ Ω m² in the ab plane and 5.75 along c, with a harmonic mean of 11.6."]}, "run_times": {"this_property": ["r²SCAN single point with band energies, 4 runs (6 atoms, 640 k-points): from 7 s (bands at 84 k-points) to 22 s (bands at 320 k-points) on 4 vCPUs (AMD EPYC), summing to 67 s.", "r²SCAN single point with band energies (6 atoms, 640 k-points, bands at 481 k-points): 9 s on 16 vCPUs (AMD EPYC).", "BoltzTraP2, band interpolation and Boltzmann transport, 3 runs (6 atoms, 5 bands): from 10 s (84 irreducible k-points) to 12 s (189 irreducible k-points) on 4 vCPUs (Intel Xeon), summing to 32 s.", "Together these used 9.0 vCPU-minutes."]}}